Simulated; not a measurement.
{"formula": "ZrPd3", "space_group": "Pm-3m", "property": "relaxed structure and formation energy", "method": {"name": "r²SCAN", "program": "dft", "known_error": "On alloys and other crystals with few anions or none in our tests, it missed measured formation enthalpies by 0.05 eV per atom and volumes by 1.5% on average. Its competing phases and elements may have used any of our builds. Put on one zero, their energies agreed within 0.13 meV per atom in nine of ten, but about one magnetic run in fifty ended in another state."}, "notes": ["A learned potential took the relaxation's first steps, and DFT finished it. No distortion of lower symmetry was looked for, except any that an order of spins or orbitals brings, so the crystal may be unstable against one.", "The hull is built from a list of measured and predicted phases of these elements, in the same method. Most of those were relaxed by a learned potential and then loosely by DFT, which in a few left the potential's cell as it was.", "In our tests the cohesive energies of 22 transition metals missed by 0.4 eV per atom on average, and a compound carries its elements' errors in proportion.", "The states at the Fermi level are averaged over about 0.1 eV.", "The formation energy is relative to ω-Zr (lower in r²SCAN than its usual form) and fcc Pd (ferromagnetic in r²SCAN, unlike the real metal; the moments lower that metal by about 10 meV per Pd atom).", "The relaxed crystal is itself among the listed phases, one from the Materials Project."], "caution": "Some of these results are doubtful; see the notes after them.", "structure": {"cell": {"a": 3.998}, "sites": [["Zr", "1a", 0, 0, 0], ["Pd", "3c", 0, 0.5, 0.5]], "relaxed_in": "r²SCAN", "before_relaxation": {"source": "a calculated one from the Materials Project", "space_group": "Pm-3m", "cell": {"a": 4}, "sites": [["Zr", "1a", 0, 0, 0], ["Pd", "3c", 0, 0.5, 0.5]]}}, "values": {"formation_energy_eV_per_atom": -0.82, "energy_above_hull_meV_per_atom": 27, "cohesive_energy_eV_per_atom": 5.32, "band_gap_eV": 0.0, "states_at_fermi_level_per_eV_per_atom": 0.25, "unenhanced_sommerfeld_coefficient_mJ_per_K2_per_mol_of_atoms": 0.58, "density_g_per_cm3": 10.66, "volume_Å3_per_atom": 15.98, "magnetic_order": "none", "dimensions_of_bonding": 3, "is_polar": false, "nearest_neighbours_Å": {"Zr–Pd": 2.83}, "neighbours": {"Zr": "12 Pd at 2.83 Å [cuboctahedron]", "Pd": "4 Zr at 2.83 Å and 8 Pd at 2.83 Å [cuboctahedron]"}, "shortest_distances_of_other_pairs_Å": {"Zr–Zr": 4.0}, "lowest_mixture_of_other_formulas": [{"formula": "Zr8Pd21", "space_group": "P-1", "share_of_atoms": 0.763, "formation_energy_eV_per_atom": -0.734, "structure_is_by_analogy": true}, {"formula": "ZrPd5", "space_group": "Cmmm", "share_of_atoms": 0.237, "formation_energy_eV_per_atom": -0.617, "structure_is_by_analogy": true}], "energy_above_that_mixture_meV_per_atom": -113}, "measured": ["Measured on ZrPd3 (P63/mmc): formation enthalpy -337.6 kJ/mol (powder, direct synthesis calorimetry).", "Measured on ZrPd3 (P63/mmc): volume 15.74 Å³/atom (diffraction)."], "notes_on_the_results": {"notes": ["The crystal lies 27 meV per atom above another structure of this formula, a measured one (COD 1523504) in space group P6_3/mmc. That structure has a formation energy of −0.847 eV per atom and 16.0 Å³ per atom, and is listed with 16 atoms in its primitive cell. On its own mesh of k-points, that structure's gap is zero in r²SCAN.", "No lower state came from starting with parallel spins.", "Its electrons could fill whole bands, but these overlap the next by at least 1.68 eV."]}, "run_times": {"relaxation_and_ground_state": ["The learned potential PET-MAD, first guess at the structure, which DFT may not use (4 atoms): 9 s on 4 vCPUs (AMD EPYC).", "r²SCAN single point, 4 runs (4 atoms): from 6 s (500 k-points, light settings) to 9 s (500 k-points, spin-polarised, light settings) on 4 vCPUs, summing to 31 s.", "r²SCAN relaxation, 2 runs (4 atoms, 4 steps): 9 s (686 k-points) and 23 s (3,456 k-points) on 4 vCPUs (Intel Xeon).", "r²SCAN single point with band energies (4 atoms, 686 k-points, bands at 140 k-points): 10 s on 4 vCPUs (Intel Xeon 6975P-C).", "Together these used 5.5 vCPU-minutes."]}}